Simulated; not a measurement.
{"series": "the reactions of one O vacancy (at O186, a vacancy of O) in a stack of amorphous SiO₂ on amorphous InGaZnO₄ (model 2), by the reagent", "what_changes": "the reagent", "about": "These values are gathered from the members' own records, and the series may have further members that aren't given here. A pair of members is compared in the methods that have both. The methods disagree on it if two put it in opposite orders, each by more than any stated margin, and it's otherwise too close to tell if one is within that margin. Signs are counted likewise. A percentage is null where the mean size is within the margin. Agreement between methods doesn't show that they're right.", "quantities": [{"quantity": "the barrier from the start, in eV", "methods_and_checks": [{"for": ["H that leaves", "a proton that strips its H"], "about": "Plane-wave PAW DFT, with waves that fade out about a cutoff of 510 eV and end at 561, the one k-point (¼, ¼, ¼) and 0.01 eV of Gaussian smearing. A learned potential proposed each route, and r²SCAN and HSE06 each relaxed its ends and its elastic band, unless a member's note says otherwise. The other hybrids are single points on HSE06's path, and the other functionals on r²SCAN's. Each member has its own lowest route, so the partner atoms can differ, as well as what the series changes. A route has a start and an end. Each is this route's own local minimum, with the reactants or the products side by side, and their lowest form can lie well under it. Against 10 measured activation energies of H₂'s reaction with dangling bonds and of the H's loss, with zero-point terms, HSE06 was 0.35 eV off on average (16% of their size). That missed our marks, but beat predicting no change between like cases. The others' mean misses were: HISS 0.36 eV (17%), r²SCAN 0.39 eV (18%). At the Si and Ge of a channel, its barriers counted from H₂ in the gas were on average 0.33 eV too low (21%), and its energies to free an H atom 0.48 eV too high (18%). Some of the measured barriers count from H₂ dissolved in the oxide, which could move that first error by 0.1 eV (6%) either way. Those are all in Si, SiGe, SiC or SiO₂, and no other material's, passivant's or step's energy was checked."}, {"for": ["H₂"], "about": "Plane-wave PAW DFT, with waves that fade out about a cutoff of 510 eV and end at 561, the one k-point (¼, ¼, ¼) and 0.01 eV of Gaussian smearing. A learned potential proposed each route, and r²SCAN and HSE06 each relaxed its ends and its elastic band, unless a member's note says otherwise. The other hybrids are single points on HSE06's path, and the other functionals on r²SCAN's. Each member has its own lowest route, so the partner atoms can differ, as well as what the series changes. A route has a start and an end. Each is this route's own local minimum, with the reactants or the products side by side, and their lowest form can lie well under it. A site alone was relaxed once from the clean stack's structure, with no search for lower forms. Against 10 measured activation energies of H₂'s reaction with dangling bonds and of the H's loss, with zero-point terms, HSE06 was 0.35 eV off on average (16% of their size). That missed our marks, but beat predicting no change between like cases. The others' mean misses were: HISS 0.36 eV (17%), r²SCAN 0.39 eV (18%). At the Si and Ge of a channel, its barriers counted from H₂ in the gas were on average 0.33 eV too low (21%), and its energies to free an H atom 0.48 eV too high (18%). Some of the measured barriers count from H₂ dissolved in the oxide, which could move that first error by 0.1 eV (6%) either way. Those are all in Si, SiGe, SiC or SiO₂, and no other material's, passivant's or step's energy was checked."}], "members": [{"member": "H that leaves", "note": "The step is H in the O vacancy → the vacancy + H on a nearby anion, in a cell of charge +1. The two paths differ in whether Zn48–O63 changes, so some of the functionals' spread may come from that.", "HSE06": 2.17, "HISS": 2.45, "r²SCAN": 2.17}, {"member": "H₂", "note": "The step is the O vacancy + H₂ → 2 H on its cations. In r²SCAN the program warned that an end may lie above its minimum, which would make the barrier from it too low. In r²SCAN the path passes a well of at least 0.59 eV, so it is more than one step, and only one of its tops was climbed. The two paths differ in whether In34–O82 changes, so some of the functionals' spread may come from that.", "HSE06": 1.06, "HISS": 1.21, "r²SCAN": 1.06, "r²SCAN+rVV10": 1.1, "RPBE": 0.96}, {"member": "a proton that strips its H", "note": "The step is H in the O vacancy + H on a nearby anion → the vacancy + H₂, in a cell of charge +2. In HSE06 the program warned that an end may lie above its minimum, which would make the barrier from it too low. In r²SCAN another route's start, with the reactants placed otherwise, lies 0.67 eV under this one's, so the barrier from there is that much higher. The two paths differ in whether In34–O192, In36–O87 and In36–O192 change, so some of the functionals' spread may come from that.", "HSE06": 1.06, "HISS": 1.02, "r²SCAN": 0.96}], "agreement": {"margin": 0.05, "all methods": {"on_each_member's_sign": {"agree": 3, "disagree": 0}, "on_each_pair's_order": {"agree": 2, "disagree": 0, "too_close_to_tell": 1}}, "HISS against HSE06": {"on_each_member's_sign": {"agree": 3, "disagree": 0}, "on_each_pair's_order": {"agree": 2, "disagree": 0, "too_close_to_tell": 1}, "mean_difference": 0.13, "mean_absolute_difference_as_percent_of_the_mean_size": 11.0, "mean_absolute_difference_in_changes_between_members_as_percent_of_their_mean_size": 28.8}, "r²SCAN against HSE06": {"on_each_member's_sign": {"agree": 3, "disagree": 0}, "on_each_pair's_order": {"agree": 2, "disagree": 0, "too_close_to_tell": 1}, "mean_difference": -0.0333, "mean_absolute_difference_as_percent_of_the_mean_size": 2.3, "mean_absolute_difference_in_changes_between_members_as_percent_of_their_mean_size": 9.0}}}, {"quantity": "the reverse barrier, in eV", "methods_and_checks": [{"for": ["H that leaves", "a proton that strips its H"], "about": "Plane-wave PAW DFT, with waves that fade out about a cutoff of 510 eV and end at 561, the one k-point (¼, ¼, ¼) and 0.01 eV of Gaussian smearing. A learned potential proposed each route, and r²SCAN and HSE06 each relaxed its ends and its elastic band, unless a member's note says otherwise. The other hybrids are single points on HSE06's path, and the other functionals on r²SCAN's. Each member has its own lowest route, so the partner atoms can differ, as well as what the series changes. A route has a start and an end. Each is this route's own local minimum, with the reactants or the products side by side, and their lowest form can lie well under it. Against 10 measured activation energies of H₂'s reaction with dangling bonds and of the H's loss, with zero-point terms, HSE06 was 0.35 eV off on average (16% of their size). That missed our marks, but beat predicting no change between like cases. The others' mean misses were: HISS 0.36 eV (17%), r²SCAN 0.39 eV (18%). At the Si and Ge of a channel, its barriers counted from H₂ in the gas were on average 0.33 eV too low (21%), and its energies to free an H atom 0.48 eV too high (18%). Some of the measured barriers count from H₂ dissolved in the oxide, which could move that first error by 0.1 eV (6%) either way. Those are all in Si, SiGe, SiC or SiO₂, and no other material's, passivant's or step's energy was checked."}, {"for": ["H₂"], "about": "Plane-wave PAW DFT, with waves that fade out about a cutoff of 510 eV and end at 561, the one k-point (¼, ¼, ¼) and 0.01 eV of Gaussian smearing. A learned potential proposed each route, and r²SCAN and HSE06 each relaxed its ends and its elastic band, unless a member's note says otherwise. The other hybrids are single points on HSE06's path, and the other functionals on r²SCAN's. Each member has its own lowest route, so the partner atoms can differ, as well as what the series changes. A route has a start and an end. Each is this route's own local minimum, with the reactants or the products side by side, and their lowest form can lie well under it. A site alone was relaxed once from the clean stack's structure, with no search for lower forms. Against 10 measured activation energies of H₂'s reaction with dangling bonds and of the H's loss, with zero-point terms, HSE06 was 0.35 eV off on average (16% of their size). That missed our marks, but beat predicting no change between like cases. The others' mean misses were: HISS 0.36 eV (17%), r²SCAN 0.39 eV (18%). At the Si and Ge of a channel, its barriers counted from H₂ in the gas were on average 0.33 eV too low (21%), and its energies to free an H atom 0.48 eV too high (18%). Some of the measured barriers count from H₂ dissolved in the oxide, which could move that first error by 0.1 eV (6%) either way. Those are all in Si, SiGe, SiC or SiO₂, and no other material's, passivant's or step's energy was checked."}], "members": [{"member": "H that leaves", "note": "The step is H in the O vacancy → the vacancy + H on a nearby anion, in a cell of charge +1. The two paths differ in whether Zn48–O63 changes, so some of the functionals' spread may come from that.", "HSE06": 1.57, "HISS": 1.67, "r²SCAN": 1.53}, {"member": "H₂", "note": "The step is the O vacancy + H₂ → 2 H on its cations. In r²SCAN the program warned that an end may lie above its minimum, which would make the barrier from it too low. In r²SCAN the path passes a well of at least 0.59 eV, so it is more than one step, and only one of its tops was climbed. The two paths differ in whether In34–O82 changes, so some of the functionals' spread may come from that.", "HSE06": 2.67, "HISS": 2.99, "r²SCAN": 2.65, "r²SCAN+rVV10": 2.64, "RPBE": 2.22}, {"member": "a proton that strips its H", "note": "The step is H in the O vacancy + H on a nearby anion → the vacancy + H₂, in a cell of charge +2. In HSE06 the program warned that an end may lie above its minimum, which would make the barrier from it too low. In r²SCAN another route's start, with the reactants placed otherwise, lies 0.67 eV under this one's, so the barrier from there is that much higher. The two paths differ in whether In34–O192, In36–O87 and In36–O192 change, so some of the functionals' spread may come from that.", "HSE06": 0.77, "HISS": 0.88, "r²SCAN": 0.8}], "agreement": {"margin": 0.05, "all methods": {"on_each_member's_sign": {"agree": 3, "disagree": 0}, "on_each_pair's_order": {"agree": 3, "disagree": 0}}, "HISS against HSE06": {"on_each_member's_sign": {"agree": 3, "disagree": 0}, "on_each_pair's_order": {"agree": 3, "disagree": 0}, "mean_difference": 0.177, "mean_absolute_difference_as_percent_of_the_mean_size": 10.6, "mean_absolute_difference_in_changes_between_members_as_percent_of_their_mean_size": 11.6}, "r²SCAN against HSE06": {"on_each_member's_sign": {"agree": 3, "disagree": 0}, "on_each_pair's_order": {"agree": 3, "disagree": 0}, "mean_difference": -0.01, "mean_absolute_difference_as_percent_of_the_mean_size": 1.8, "mean_absolute_difference_in_changes_between_members_as_percent_of_their_mean_size": 3.7}}}, {"quantity": "the reaction energy, in eV", "methods_and_checks": [{"for": ["H that leaves", "a proton that strips its H"], "about": "Plane-wave PAW DFT, with waves that fade out about a cutoff of 510 eV and end at 561, the one k-point (¼, ¼, ¼) and 0.01 eV of Gaussian smearing. A learned potential proposed each route, and r²SCAN and HSE06 each relaxed its ends and its elastic band, unless a member's note says otherwise. The other hybrids are single points on HSE06's path, and the other functionals on r²SCAN's. Each member has its own lowest route, so the partner atoms can differ, as well as what the series changes. A route has a start and an end. Each is this route's own local minimum, with the reactants or the products side by side, and their lowest form can lie well under it. Against 10 measured activation energies of H₂'s reaction with dangling bonds and of the H's loss, with zero-point terms, HSE06 was 0.35 eV off on average (16% of their size). That missed our marks, but beat predicting no change between like cases. The others' mean misses were: HISS 0.36 eV (17%), r²SCAN 0.39 eV (18%). At the Si and Ge of a channel, its barriers counted from H₂ in the gas were on average 0.33 eV too low (21%), and its energies to free an H atom 0.48 eV too high (18%). Some of the measured barriers count from H₂ dissolved in the oxide, which could move that first error by 0.1 eV (6%) either way. Those are all in Si, SiGe, SiC or SiO₂, and no other material's, passivant's or step's energy was checked."}, {"for": ["H₂"], "about": "Plane-wave PAW DFT, with waves that fade out about a cutoff of 510 eV and end at 561, the one k-point (¼, ¼, ¼) and 0.01 eV of Gaussian smearing. A learned potential proposed each route, and r²SCAN and HSE06 each relaxed its ends and its elastic band, unless a member's note says otherwise. The other hybrids are single points on HSE06's path, and the other functionals on r²SCAN's. Each member has its own lowest route, so the partner atoms can differ, as well as what the series changes. A route has a start and an end. Each is this route's own local minimum, with the reactants or the products side by side, and their lowest form can lie well under it. A site alone was relaxed once from the clean stack's structure, with no search for lower forms. Against 10 measured activation energies of H₂'s reaction with dangling bonds and of the H's loss, with zero-point terms, HSE06 was 0.35 eV off on average (16% of their size). That missed our marks, but beat predicting no change between like cases. The others' mean misses were: HISS 0.36 eV (17%), r²SCAN 0.39 eV (18%). At the Si and Ge of a channel, its barriers counted from H₂ in the gas were on average 0.33 eV too low (21%), and its energies to free an H atom 0.48 eV too high (18%). Some of the measured barriers count from H₂ dissolved in the oxide, which could move that first error by 0.1 eV (6%) either way. Those are all in Si, SiGe, SiC or SiO₂, and no other material's, passivant's or step's energy was checked."}], "members": [{"member": "H that leaves", "note": "The step is H in the O vacancy → the vacancy + H on a nearby anion, in a cell of charge +1. The two paths differ in whether Zn48–O63 changes, so some of the functionals' spread may come from that.", "HSE06": 0.6, "HISS": 0.78, "r²SCAN": 0.64}, {"member": "H₂", "note": "The step is the O vacancy + H₂ → 2 H on its cations. In r²SCAN the program warned that an end may lie above its minimum, which would make the barrier from it too low. In r²SCAN the path passes a well of at least 0.59 eV, so it is more than one step, and only one of its tops was climbed. The two paths differ in whether In34–O82 changes, so some of the functionals' spread may come from that.", "HSE06": -1.62, "HISS": -1.78, "r²SCAN": -1.58, "r²SCAN+rVV10": -1.55, "RPBE": -1.26}, {"member": "a proton that strips its H", "note": "The step is H in the O vacancy + H on a nearby anion → the vacancy + H₂, in a cell of charge +2. In HSE06 the program warned that an end may lie above its minimum, which would make the barrier from it too low. In r²SCAN another route's start, with the reactants placed otherwise, lies 0.67 eV under this one's, so the barrier from there is that much higher. The two paths differ in whether In34–O192, In36–O87 and In36–O192 change, so some of the functionals' spread may come from that.", "HSE06": 0.3, "HISS": 0.14, "r²SCAN": 0.16}], "agreement": {"margin": 0.05, "all methods": {"on_each_member's_sign": {"agree": 3, "disagree": 0}, "on_each_pair's_order": {"agree": 3, "disagree": 0}}, "HISS against HSE06": {"on_each_member's_sign": {"agree": 3, "disagree": 0}, "on_each_pair's_order": {"agree": 3, "disagree": 0}, "mean_difference": -0.0467, "mean_absolute_difference_as_percent_of_the_mean_size": 19.8, "mean_absolute_difference_in_changes_between_members_as_percent_of_their_mean_size": 15.3}, "r²SCAN against HSE06": {"on_each_member's_sign": {"agree": 3, "disagree": 0}, "on_each_pair's_order": {"agree": 3, "disagree": 0}, "mean_difference": -0.02, "mean_absolute_difference_as_percent_of_the_mean_size": 8.7, "mean_absolute_difference_in_changes_between_members_as_percent_of_their_mean_size": 8.1}}}]}